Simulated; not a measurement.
{"formula": "CsTlWBr6", "space_group": "P-31c", "property": "magnetic ground state among collinear orders", "method": {"name": "r²SCAN+U+rVV10 (U = 3 eV on W)", "program": "dft", "known_error": "On oxides and halides with a U in our tests, it told rightly whether a magnet has a net moment or is an antiferromagnet in 158 of 184, missed measured ordered moments by 0.3 μB on average, and gave an order to 10 of 11 that really have none. Its competing phases and elements may have used any of our builds. Put on one zero, their energies agreed within 0.13 meV per atom in nine of ten, but about one magnetic run in fifty ended in another state."}, "notes": ["The moments are spins alone, and a site's is that within a sphere whose radius is about 0.4 of its atom's shortest bond. That holds only a third to three quarters of a 4d or 5d ion's spin.", "The values with spin–orbit coupling rest on a further run, with no atom moved and the spins started along c. All the others leave it out.", "The magnetic orders were compared without spin–orbit coupling, which is strong on W, and can change which is lowest."], "caution": "Some of these results are doubtful; see the notes after them.", "values": {"magnetic_order": "ferromagnetic", "kind_of_order_is_decided_in_this_method": true, "net_moment_μB_per_formula_unit": 2.0, "magnetisation_T": 0.066, "site_moments_μB": {"W": 1.42}, "with_spin_orbit": {"sizes_of_spin_moments_μB": {"W": 1.37}, "net_spin_moment_μB_per_formula_unit": 1.94}, "without_it_on_the_same_k_points": {"sizes_of_spin_moments_μB": {"W": 1.42}, "net_spin_moment_μB_per_formula_unit": 2.0}, "list_of_orders": [{"order": "parallel spins", "energy_meV_per_magnetic_atom": 0}, {"order": "spins opposed in all of the W–W pairs at 7.86 Å", "energy_meV_per_magnetic_atom": 1.2}, {"order": "spins opposed in 1/3 of the W–W pairs at 7.86 Å", "energy_meV_per_magnetic_atom": 1.2}, {"order": "spins opposed in half of the W–W pairs at 7.86 Å", "energy_meV_per_magnetic_atom": 1.5}]}, "structure": {"cell": {"a": 8.028, "c": 12.685}, "sites": [["Cs", "2b", 0, 0, 0], ["Tl", "2c", "1/3", "2/3", 0.25], ["W", "2d", "2/3", "1/3", 0.25], ["Br", "12i", 0.0689, 0.4131, 0.6329]], "relaxed_in": "r²SCAN+U+rVV10 (U = 3 eV on W)", "starting_structure": "a calculated one from the Alexandria database"}, "ground_state": {"method": "r²SCAN+U+rVV10", "program": "dft", "energy_above_hull_meV_per_atom": 118}, "notes_on_the_results": {"notes": ["By their coarse meshes of k-points, the list's energies can be several meV off.", "The spins lie 7.9 Å or more apart and hardly couple, so they would be paramagnetic at all but the lowest temperatures.", "This is the lowest state found from 11 collinear starts. The list's distances and energies, per W, are from rougher runs with fewer k-points, on the structure relaxed from parallel spins. With the full k-points, and relaxed only where that promised a gain, the best other state lies 1.2 meV per W higher. The list leaves out further states, from +1.7 up.", "The electrons with a U may settle in several states, and this is the lowest that a search found in this cell.", "The gap in r²SCAN+U+rVV10 may be too narrow, but a U on Mo or W can also open a gap in a crystal that is really a metal."]}}